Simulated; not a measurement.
{"formula": "LaCoRuGe2", "space_group": "I-4m2", "property": "band gap", "method": {"name": "HSE06, without phonons or spin–orbit coupling", "program": "dft", "known_error": "In our tests HSE06 closed several narrow gaps, of up to 0.3 eV, and an optical one of 0.75 eV. A zero can also be false where the real crystal has a lower symmetry."}, "notes": ["The remaining notes are on the crystal's structure and ground state.", "r²SCAN puts the magnetic metals Cr, Fe and Co too low in energy beside many of their compounds, so one that has been made can seem unstable, most of all where that element is among its competing phases."], "values": {"band_gap_eV": 0.0}, "structure": {"cell": {"a": 4.158, "c": 10.395}, "sites": [["La", "2a", 0, 0, 0], ["Co", "2c", 0, 0.5, 0.25], ["Ru", "2d", 0, 0.5, 0.75], ["Ge", "4e", 0, 0, 0.3646]], "relaxed_in": "r²SCAN", "starting_structure": "a calculated one, made by putting other elements into a structure from the Materials Project or the Crystallography Open Database and relaxing it with the learned potential PET-OMat"}, "ground_state": {"method": "r²SCAN", "program": "dft", "energy_above_hull_meV_per_atom": 27, "band_gap_eV": 0.0, "magnetic_order": "none"}, "run_times": {"this_property": ["HSE06 single point with band energies (5 atoms, 243 k-points, bands at 9 k-points): 21 s on 16 vCPUs (AMD EPYC)."]}}